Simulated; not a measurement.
{"formula": "Y3Ge6N11", "space_group": "P4bm", "property": "band gap", "method": {"name": "HSE06, without phonons or spin–orbit coupling, but for the values that name the coupling", "program": "dft"}, "structure": {"cell": {"a": 10.261, "c": 5.107}, "sites": [["Y", "2a", 0, 0, 0], ["Y", "4c", 0.1824, 0.6824, 0.0075], ["Ge", "4c", 0.379, 0.879, 0.0792], ["Ge", "8d", 0.0799, 0.2071, 0.5624], ["N", "2b", 0.5, 0, 0.1345], ["N", "4c", 0.3506, 0.8506, 0.726], ["N", "8d", 0.0795, 0.8165, 0.7082], ["N", "8d", 0.0857, 0.2123, 0.2026]], "relaxed_in": "r²SCAN", "starting_structure": "a calculated one from the Materials Project"}, "values": {"band_gap_eV": 4.04, "gap_type": "indirect", "valence_top_at": "Z", "conduction_bottom_at": "Γ", "least_direct_gap_eV": 4.17, "least_direct_gap_at": "Γ", "band_gap_with_spin_orbit_eV": 4.04}, "ground_state": {"method": "r²SCAN", "program": "dft", "energy_above_hull_meV_per_atom": 34, "band_gap_eV": 3.24, "magnetic_order": "none"}, "notes_on_the_results": {"notes": ["Spin–orbit coupling doesn't change the gap in r²SCAN on this structure, and so is taken not to change HSE06's."], "on_the_method": {"known_error": "In our tests on crystals other than halides to which it gave 4 to 6 eV, HSE06 missed 14 measured band gaps by 0.4 eV on average, nearly always too narrow, and 28 edges of absorption by as much, either way."}}, "run_times": {"this_property": ["HSE06 single point with band energies (40 atoms, 12 k-points, bands at 4 k-points): 53 s on 16 vCPUs (AMD EPYC).", "r²SCAN+SOC single point with band energies (40 atoms, 24 k-points, with a search for the band edges over many further k-points): 3.5 min on 16 vCPUs (AMD EPYC).", "Together these used 71 vCPU-minutes.", "Of these, the runs added for a study of the band edges with spin–orbit coupling (methods run: r²SCAN+SOC) used 57 vCPU-minutes.", "A calculation may also rest on runs that weren't added for it."]}}